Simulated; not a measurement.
{"step": "SiH4* → SiH3* + H*", "covered_by": "F*, 16 in the cell, or 10.1 a nm²", "face": "PtSi(011)", "about": "Part of a network of reactions for the thermal atomic layer deposition of PtSi on itself. The slab was cut from the crystal at rev-vdW-DF2's lattice (a = 5.657, b = 3.626, c = 5.967 Å), and is 8.2 Å thick, with its lowest 50% of atoms held and Si outermost. In rev-vdW-DF2 it had the lowest surface energy of 37 endings of 9 low-index faces that aren't polar, each in its smallest cell, at chemical potentials midway between those of the film's equilibria with its two neighbouring solids. In rev-vdW-DF2's tests of this slab with Cl, CO and an adatom, a finer k-mesh than the energies' moved an energy of adsorption by up to 0.02 eV (1.4%), and more held layers by 0.11 eV (9.7%), where the percentages are of those energies' mean size.", "method": "Plane-wave PAW DFT in our DFT code. rev-vdW-DF2 made the structures and vibrations, from starts that learned potentials proposed, and r²SCAN+rVV10, optB88-vdW and RPBE are single points on those structures. optB88-vdW is close kin to rev-vdW-DF2, so their agreement shows little. RPBE has no dispersion, so it binds large fragments too weakly, to the slab and to each other. A star marks what is adsorbed. Energies are electronic, with no zero-point energy unless they say so. PET-MAD ran with D3 dispersion. The slab is Pt48Si48, with its lowest 48 atoms held, in a cell of 1.58 nm² by 25 Å, with a dipole correction. Its k-mesh is 2×2 shifted for structures and 2×2 shifted for energies, which are extrapolated from a Gaussian smearing of 0.2 eV. Each energy had a search for lower electronic states. rev-vdW-DF2's also tested for a magnet, and the other methods have spin only where it found one. In a bond or a structure the slab's atoms are marked (s) and the layer's (l), and z is from the slab's highest atom under the layer alone. Atoms count as bonded within 1.22 times the sum of their covalent radii plus 0.1 Å, and hollows of different stacking aren't told apart. Wavenumbers are with the slab held still, so by the reduced mass the stretch of a bond to one of its atoms is too low, by up to about half where that atom is much the lighter. The layer is held still too, so the stretch of a heavy atom's bond to one of its light atoms can be several times too low. The layer's copies are spectators, and whatever the equation names is added to them. Every structure has that same count, which stay whole on the slab but are arranged anew, and its energy is taken against the layer alone, as its own search arranged it, which needn't be the lowest way. What is added can squeeze the spectators into the rest of a small cell, which can cost more than on a wide face at this coverage. Only a metal atom that is added, bare or in a complex, may bond to spectators, and not if one of its ligands is their like. Any other bond to one counts as another species, and so as another step. Whether such a layer would form, or last at a process's temperature, isn't tested here. Each reactant and product is at its lowest found, in a cell of its own with the whole layer. But SiH4* was sought by landing the free molecule, so a lower form may lie behind a barrier. A path may pass through such a form, and the values still count from the given one.", "the_layer_alone_in_rev-vdW-DF2": {"copies_by_their_bonds": {"F to 1 Si": 16}, "it_rebuilds_the_face": "It moves atoms of the slab by up to about 1.5 Å."}, "search": "The learned potential PET-MAD began 18 scans and 40 guesses with the bonds half made, tried tops in 64 further arrangements of the spectators, and refined the lowest. DFT tried 2 of its lowest paths, and a lower one may exist. Moves between sites, of the spectators too, are taken to be faster than the step.", "known_errors": ["Against 15 barriers of small molecules on Ru, Rh, Ir and NiAl, derived from measurements (three are those of functionals that match molecular beams, one of them RPBE), the mean absolute error was 0.41 eV (46% of the mean size) in rev-vdW-DF2, 0.50 (55%) in r²SCAN+rVV10, 0.35 (39%) in optB88-vdW and 0.16 (18%) in RPBE. On average rev-vdW-DF2 put the 7 from the gas 0.56 eV (77%) too low, the 5 splittings on the surface 0.29 eV (31%) too low and the 3 recombinations 0.28 eV (22%) too high. In rev-vdW-DF2, 29 differences between them of over 0.2 eV (0.87 on average) were 58% off, and 86% had the right sign. So rev-vdW-DF2 missed our pass mark (0.2 eV and 25%, with differences under 50% off and 85% right in sign). RPBE met it. Trends between faces are barely tested. No measured case had a halogen, a precursor or a large ligand, or was on Mo or a silicide.", "That check is of clean faces. Among spectators only two values were checked, water's binding among O on Ru and CO's barrier to burning among O on Rh (with 0.44 of a layer, against the measured 0.5), and the mean absolute error was 0.18 eV (20% of the mean size) in rev-vdW-DF2, 0.33 (37%) in r²SCAN+rVV10, 0.18 (21%) in optB88-vdW and 0.27 (30%) in RPBE. These are too few for a pass.", "A lower arrangement may exist. A fragment that is no step's reactant has seldom had such a start.", "Of 161 random states and tops on covered faces, a search twice as long from another seed found one lower by over 0.1 eV for 29 (18%), by 1.12 eV at most, and only a higher one for 25. It found one for 1 of the 2 that had none.", "In 14 random cases with no spin in the narrower cells, VASP's r²SCAN+rVV10 gave the saddles' heights over their two ends within 0.008 eV of this program's on average (1.0% of their mean size), and 0.04 eV at worst."], "outcome": "The top is a saddle that was converged on DFT's forces, with a negative curvature along its mode. DFT relaxations from its two sides gave the structures before and after it. Those could stop at 0.05 eV/Å, so either may be a shelf and no true minimum.", "top_above_the_free_molecule_eV": {"covered": {"rev-vdW-DF2": 0.0, "r²SCAN+rVV10": -0.12, "optB88-vdW": 0.04, "RPBE": 0.95, "range": "1.07 eV, 386% of their mean size (0.16 eV without RPBE)", "signs": "differ"}, "clean": {"rev-vdW-DF2": 0.18, "r²SCAN+rVV10": 0.06, "optB88-vdW": 0.21, "RPBE": 0.65}}, "top_above_the_products_eV": {"clean": {"rev-vdW-DF2": 1.72, "r²SCAN+rVV10": 1.92, "optB88-vdW": 1.75, "RPBE": 1.84}}, "rise_of_the_top_from_the_clean_face_eV": {"rev-vdW-DF2": -0.18, "r²SCAN+rVV10": -0.18, "optB88-vdW": -0.17, "RPBE": 0.3, "range": "0.48 eV, 231% of their mean size (0.01 eV without RPBE)", "signs": "differ, but only by RPBE's"}, "rates": {"about": "By transition-state theory, at kT/h over the highest in free energy of the top and the two sides, with no tunnelling, diffusion or count of equivalent paths. Where two fragments meet, a constant is per site, and is to be multiplied by both coverages. The adsorbate's atoms vibrate harmonically on a rigid slab, with imaginary modes and those under 50 cm⁻¹ raised to that, which understates the entropy of what is loosely bound. They leave out the layer's own vibrations and the entropy of its arrangements. The reactants apart have no energy here, so no rise to them is counted.", "°C": [200, 300, 400]}, "in_rev-vdW-DF2": {"apart": {"H*": "H to 1 Pt", "SiH3*": "Si to 2 Pt; H to 1 Pt"}, "along_the_path": {"before": {"eV_against_the_top_on_the_structures_mesh": -0.35, "parting_Si1–H2_Å": 1.58, "bonded": "H to 1 Pt"}, "top": {"eV_against_the_top_on_the_structures_mesh": 0.0, "parting_Si1–H2_Å": 2.03, "bonded": "Si to 1 Pt; H to 1 Pt"}, "after": {"eV_against_the_top_on_the_structures_mesh": -0.08, "parting_Si1–H2_Å": 2.55, "bonded": "Si to 1 Pt; H to 2 Pt"}}, "at_the_top": {"bonds_to_the_slab_Å": {"Si1–Pt(s)": [2.57], "H2–Pt(s)": [1.67]}, "own_bonds_Å": {"Si1–H3": 1.49, "Si1–H4": 1.48, "Si1–H5": 1.48}, "bader_charge_e": 0.39, "bader_charges_e": {"Si1": 2.34, "H2": -0.1, "H3": -0.62, "H4": -0.62, "H5": -0.61}, "work_function_eV": {"the_layer_alone": 6.51, "with_it": 6.31}, "wavenumbers_cm-1": "395i 121 156 262 344 472 570 596 842 930 944 1799 2187 2239 2276", "to_the_nearest_spectators_Å": ["H4–F(l) 2.23", "H3–F(l) 2.55", "Si1–F(l) 2.93"], "structure_Å": "Si1 0.00 0.00 0.96; H2 -1.38 -0.67 -0.36; H3 1.29 0.74 1.04; H4 0.20 -1.43 1.24; H5 -1.00 0.58 1.88; Pt(s) -0.70 0.36 -1.48; F(l) 1.83 -2.87 0.75; F(l) 3.83 0.84 0.92; F(l) -0.48 2.89 0.86"}}, "notes": ["In rev-vdW-DF2 the reactant's state has a rearranged layer and slab, which by themselves lie 0.71 eV below those against which the top is taken. The path wasn't joined to it, so no energy or rate is taken from that state.", "The two faces' tops are bound in unlike ways, so their difference includes a change of path."], "doubts": ["Some of these results are doubtful; see the notes after them."], "notes_on_the_results": {"doubts": ["H*, with the layer, moves an atom of the slab by about 2.04 Å, so it doesn't simply lie on the face as that was cut.", "SiH3*, with the layer, moves an atom of the slab by about 2.05 Å, so it doesn't simply lie on the face as that was cut.", "In rev-vdW-DF2 1 of 2 starts of SiH3* didn't stay as they were. The lowest of those moved an atom of the surface by 2.1 Å, 0.18 eV below the given state, which may be short-lived.", "The top, with the layer, moves an atom of the slab by about 1.85 Å, so it doesn't simply lie on the face as that was cut."]}, "run_times": ["a search for a fragment's layers with the learned potential PET-MAD (120 atoms): 4,439 s on 16 vCPUs (AMD EPYC).", "anneals by molecular dynamics, and relaxations with a learned potential, and not DFT (112 atoms): 102 s on one shared H100.", "relaxations with a learned potential, and not DFT (112 atoms): 2 s on one shared H100.", "rev-vdW-DF2 relaxation of a slab in our DFT code, 5 runs (112 atoms): 104 to 739 s each on 16 vCPUs (AMD EPYC, Intel Xeon).", "rev-vdW-DF2 single point on a slab in our DFT code, with a search for lower electronic states, 5 runs (112 to 117 atoms): 34 to 603 s each on 16 vCPUs (AMD EPYC, Intel Xeon).", "a search for a fragment's poses with the learned potential PET-MAD (101 atoms): 230 s on 16 vCPUs (Intel Xeon).", "a search for a step's saddles with the learned potential PET-MAD, 2 runs (101 to 117 atoms): 1,225 to 1,632 s each on 16 vCPUs (AMD EPYC).", "a search for a fragment's poses among spectators with the learned potential PET-MAD (117 atoms): 1,254 s on 16 vCPUs (AMD EPYC).", "rev-vdW-DF2 search for a saddle and its ends in our DFT code, with the learned potential PET-MAD choosing the steps (117 atoms): 2,224 s on 16 vCPUs (Intel Xeon).", "r²SCAN+rVV10 single point on a slab in our DFT code, with a search for lower electronic states, 3 runs (112 to 117 atoms): 160 to 348 s each on 16 vCPUs (AMD EPYC, Intel Xeon).", "optB88-vdW single point on a slab in our DFT code, with a search for lower electronic states, 3 runs (112 to 117 atoms): 50 to 52 s each on 16 vCPUs (AMD EPYC).", "RPBE single point on a slab in our DFT code, with a search for lower electronic states, 3 runs (112 to 117 atoms): 31 to 55 s each on 16 vCPUs (AMD EPYC, Intel Xeon).", "rev-vdW-DF2 force constants of an adsorbate by finite differences in our DFT code (117 atoms): 972 s on 16 vCPUs (Intel Xeon)."]}